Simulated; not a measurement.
{"formula": "Ca5P8", "space_group": "C2/m", "property": "self-trapping of a carrier as a small polaron", "of": {"carrier": "hole"}, "method": {"name": "r²SCAN supercell at one k-point, searched from several distortions in PBEsol, with the carrier's self-interaction avoided by taking its energy from an orbital of the distorted, neutral cell and its forces from a run with a twentieth of it, and corrected for the cell's size", "program": "VASP 6.6.1, with our DFT code for the permittivities, and pydefect 0.10.1 for the correction", "known_error": "In 34 cases in oxides and halides, of which only three were free holes, it agreed with measurement on whether a carrier traps itself."}, "notes": ["A starting distortion around a single atom was calculated for P and Ca.", "Only a few of the crystal's bonds and sites were distorted, so a trap elsewhere isn't ruled out.", "The remaining notes are on the crystal's structure and ground state.", "The gap in r²SCAN is typically 20 to 30% too narrow, by our tests."], "structure": {"cell": {"a": 6.911, "b": 11.901, "c": 7.487, "beta": 108.2}, "sites": [["Ca", "2a", 0, 0, 0], ["Ca", "4g", 0, 0.325, 0], ["Ca", "4h", 0, 0.1654, 0.5], ["P", "4i", 0.2784, 0, 0.7422], ["P", "4i", 0.4475, 0, 0.3366], ["P", "8j", 0.2315, 0.3476, 0.7401]], "relaxed_in": "r²SCAN", "starting_structure": "a calculated one from the Materials Project"}, "values": {"trapping_energy_eV": 0.0}, "ground_state": {"method": "r²SCAN", "program": "our DFT code", "energy_above_hull_meV_per_atom": 0, "magnetic_order": "none"}, "notes_on_the_results": {"notes": ["The supercell has 52 atoms, and its images lie 10.9 Å apart. In that cell, at one mean-value k-point, away from Γ, VASP relaxed five starting distortions with PBEsol, and then with r²SCAN the lowest that stayed localised and the likeliest that didn't. In r²SCAN, at that k-point, the undistorted cell's highest filled orbital is 84% on P and 16% on Ca, counting only what lies within spheres about the atoms.", "No self-trapped hole was found. Held on and around one P (one with 5 Ca and 1 P neighbours), it costs 0.15 eV more than a free hole at the valence-band top, and is on the verge of spreading out. So the trapping energy is given as 0. A large polaron, wider than the cell, isn't ruled out."]}, "run_times": {"this_property": ["Our DFT code, r²SCAN single point (13 atoms, 32 k-points): 10 s on 4 vCPUs (AMD EPYC).", "Our DFT code, r²SCAN DFPT Γ-point phonons, permittivity and Born charges with their ground state (13 atoms, 84 k-points, further k-points of its own for the field's response): 61 s on 16 vCPUs (AMD EPYC).", "pydefect, finite-size charge corrections, 5 runs: 3 to 4 s each on 4 vCPUs (AMD EPYC), summing to 16 s."]}}